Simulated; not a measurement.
{"formula": "BaAgCoF6", "space_group": "P1", "property": "magnetic ground state among collinear orders", "method": {"name": "r²SCAN+U (U = 2.3 eV on Co)", "program": "dft", "known_error": "On oxides and halides with a U in our tests, it told rightly whether a magnet has a net moment or is an antiferromagnet in 158 of 184, missed measured ordered moments by 0.3 μB on average, and gave an order to 10 of 11 that really have none. Its competing phases and elements may have used any of our builds. Put on one zero, their energies agreed within 0.13 meV per atom in nine of ten, but about one magnetic run in fifty ended in another state."}, "notes": ["The moments are spins alone, and a site's is that within a sphere whose radius is about 0.4 of its atom's shortest bond.", "A label such as F5 counts that element's sites, in the structure's order.", "In our tests on five chlorides and bromides, the gap in r²SCAN with a U was up to 1.5 eV too narrow. We have tested no fluoride, whose gap may be several eV too narrow.", "With a U, an order of the d orbitals can distort a crystal far more than it really does."], "caution": "Some of these results are doubtful; see the notes after them.", "structure": {"cell": {"a": 4.513, "b": 5.594, "c": 5.594, "alpha": 61.21, "beta": 89.8, "gamma": 89.51}, "sites": [["Ag", "1a", 0, 0, 0], ["Ba", "1a", 0.53, 0.6694, 0.6748], ["Co", "1a", 0.2258, 0.3326, 0.3377], ["F", "1a", 0.0101, 0.9944, 0.545], ["F", "1a", 0.0118, 0.4475, 0.9959], ["F", "1a", 0.4558, 0.6684, 0.1509], ["F", "1a", 0.4593, 0.1963, 0.6709], ["F", "1a", 0.4742, 0.1533, 0.2071], ["F", "1a", 0.9977, 0.5378, 0.4512]], "relaxed_in": "r²SCAN+U (U = 2.3 eV on Co)", "starting_structure": "a calculated one from the Alexandria database"}, "values": {"magnetic_order": "antiferromagnetic", "kind_of_order_is_decided_in_this_method": true, "net_moment_μB_per_formula_unit": 0.0, "site_moments_μB": {"Co": [3.11, -3.11], "F5": [0.15, -0.15], "F4": [0.09, -0.09], "F3": [0.09, -0.09], "F6": [0.14, -0.14], "F1": [0.08, -0.08], "F2": [0.08, -0.08]}, "list_of_orders": [{"order": "spins opposed in all of the Co–Co pairs at 4.51 Å and 2/3 at 5.63 Å", "energy_meV_per_magnetic_atom": -1.5}, {"order": "the ground state's order (spins opposed in none of the Co–Co pairs at 4.51 Å and 2/3 at 5.63 Å)", "energy_meV_per_magnetic_atom": -1.3}, {"order": "spins opposed in all of the Co–Co pairs at 4.51 Å and none at 5.63 Å", "energy_meV_per_magnetic_atom": -1.2}, {"order": "parallel spins", "energy_meV_per_magnetic_atom": 0}]}, "ground_state": {"method": "r²SCAN+U", "program": "dft", "energy_above_hull_meV_per_atom": 20}, "notes_on_the_results": {"notes": ["By their coarse meshes of k-points, the list's energies can be several meV off.", "The crystal's relaxation began in space group P312 with 9 atoms in the primitive cell, and didn't keep that symmetry.", "Spins are parallel out to 4.51 Å, and opposed in half of the Co–Co pairs at 5.59 Å and in all at 5.70 Å. The spins form alternating (010) layers, 4.9 Å apart.", "This is the lowest state found from 13 collinear starts. The list's distances and energies, per Co, are from rougher runs with fewer k-points, on one structure from earlier in the search, far from the final one. With the two compared states relaxed and with the full k-points, this state lies 398 meV per Co below parallel spins. The order that is lowest in the list ends 400 meV per Co above this one.", "This order ends lower than in the list, after a relaxation that strains the crystal by up to 1.3% and shifts atoms by up to 0.84 Å.", "A start with parallel spins that is relaxed from this order's structure ends 1.2 meV per Co above it. So the larger difference holds a change of structure, and isn't only a coupling of the spins.", "The electrons with a U may settle in several states, and this is the lowest that a search found in this cell. The orbitals with a U have less symmetry than the starting structure, and the atoms were free to follow."]}}